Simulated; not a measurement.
{"formula": "Sr2Ag4Zn5", "space_group": "Fmmm", "property": "optical response and colour of a metal", "method": {"name": "r²SCAN", "program": "dft", "known_error": "In our tests on 21 metals, its reflectance near 633 nm missed the measured one by 4 percentage points in the median, but by 19 to 28 in copper, TiN and AuAl₂, and in an earlier test by 38 in VN."}, "notes": ["The spectrum is that of independent particles, without local fields or spin–orbit coupling. The free electrons' damping isn't calculated, but taken as 0.1 eV. The transitions between bands are smeared by 0.1 eV, and their lifetimes, which would smooth peaks and dips, are left out.", "A reflectance is a flat surface's at normal incidence, and the colour is that of its mirror reflection in daylight. They and ε are means over polarisations. The film is free-standing and has that mean ε, and the sunlight is AM1.5G. The sphere is far smaller than the wavelength, and a value for a range is a mean over photon energy.", "r²SCAN puts the filled d bands of Ag too high, so any transitions from them begin too low, in a true metal by some tenths of an eV.", "The lowest plasmon is taken as the first energy at which ε₁ rises through zero with an ε₂ under 2, or under 5 if that zero is sharp. The strongest peak of energy loss can lie far higher. Over 8 eV ε₁ often grazes zero, so the plasmon can be many eV wide, and another zero could have counted. Its energy hasn't been tested against measurement."], "values": {"unscreened_plasma_energy_of_free_electrons_eV": 5.15, "least_unscreened_plasma_energy_over_polarisations_eV": 4.68, "polarisation_of_plasmon_and_onset": "along c", "lowest_plasmon_eV": 8.78, "interband_onset_eV": null, "reflectance_percent": {"450 nm": 62, "550 nm": 66, "633 nm": 66, "650 nm": 67}, "permittivity_at_633_nm": {"ε1": -10, "ε2": 13}, "interband_ε2": {"0.5 eV": 77, "0.75 eV": 42, "1 eV": 27, "1.25 eV": 16, "1.5 eV": 15, "2 eV": 13, "3 eV": 5.7, "5 eV": 4.0}, "plasmonic_quality_−ε1/ε2_at_633_nm": 0.77, "colour_CIELAB": {"L*": 85, "a*": 0, "b*": 3, "C*": 3}, "sunlight_absorbed_by_an_opaque_piece_percent": 28, "daylight_through_a_10_nm_film_percent": 34, "width_of_hyperbolic_range_eV": 0.0, "absorption_of_a_small_sphere_in_water_um2_per_um3": {"400 to 700 nm": 27, "700 to 1350 nm": 4.7}, "mean_interband_ε2_from_800_to_2500_nm": 31}, "structure": {"cell": {"a": 5.57, "b": 9.658, "c": 17.019}, "sites": [["Sr", "8i", 0, 0, 0.3608], ["Ag", "16m", 0, 0.1618, 0.1276], ["Zn", "4a", 0, 0, 0], ["Zn", "8e", 0.25, 0.25, 0], ["Zn", "8f", 0.25, 0.25, 0.25]], "relaxed_in": "r²SCAN", "starting_structure": "a calculated one from the Alexandria database"}, "ground_state": {"method": "r²SCAN", "program": "dft", "energy_above_hull_meV_per_atom": 43, "magnetic_order": "none"}, "notes_on_the_results": {"notes": ["The free electrons' plasma energy is 5.15 eV (4.7 along a, 4.9 along b and 5.8 along c). The plasmon is given for light polarised along c, where the crystal conducts best. With the transitions between bands, the lowest plasmon lies at 8.78 eV, where that polarisation's ε₁ rises through zero and ε₂, with the free electrons' part, is 1.2.", "For light polarised along c, the ε₂ of the transitions between bands is already over 1 at 0.3 eV, the lowest energy that is looked at, so no onset is given. A clear window, in which it stays under 1 just above the plasmon, is looked for only where the plasmon lies under 5 eV.", "At 633 nm, depending on the polarisation, it reflects 66% along a, 62% along b and 71% along c, a contrast of 9 points.", "The absorption of a small sphere of it in water has no strong, clear peak between 0.5 and 5 eV, but rises to 110 μm² per μm³ by 5 eV. The sphere's plasmon needs ε₁ near −3.5 and a small ε₂.", "From 7.13 eV to 7.79 eV, ε₁ is negative for one polarisation and positive for another. But to count as hyperbolic it has to be larger in size than ε₂ in both, and no such range is 0.05 eV wide. Within that stretch it comes nearest at 7.32 eV, where ε is −0.35 + 1.8i along a, 0.09 + 2.3i along b and −0.96 + 1.6i along c."]}, "run_times": {"this_property": ["r²SCAN single point with independent-particle optics (11 atoms, 320 k-points, 160-point k-mesh for the optics, 155 bands, k·p interpolation between the k-points): 2.3 min on 4 vCPUs (AMD EPYC)."]}}